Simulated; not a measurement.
{"formula": "Ag5GaAl", "space_group": "Cmcm", "property": "optical response and colour of a metal", "method": {"name": "r²SCAN", "program": "dft", "known_error": "In our tests on 21 metals, its reflectance near 633 nm missed the measured one by 4 percentage points in the median, but by 19 to 28 in copper, TiN and AuAl₂, and in an earlier test by 38 in VN."}, "notes": ["The spectrum is that of independent particles, without local fields or spin–orbit coupling. The free electrons' damping isn't calculated, but taken as 0.1 eV. The transitions between bands are smeared by 0.1 eV, and their lifetimes, which would smooth peaks and dips, are left out.", "A reflectance is a flat surface's at normal incidence, and the colour is that of its mirror reflection in daylight. They and ε are means over polarisations. The film is free-standing and has that mean ε, and the sunlight is AM1.5G. The sphere is far smaller than the wavelength, and a value for a range is a mean over photon energy.", "r²SCAN puts the filled d bands of Ag too high, so any transitions from them begin too low, in a true metal by some tenths of an eV.", "The lowest plasmon is taken as the first energy at which ε₁ rises through zero with an ε₂ under 2, or under 5 if that zero is sharp. The strongest peak of energy loss can lie far higher. Over 8 eV ε₁ often grazes zero, so the plasmon can be many eV wide, and another zero could have counted. Its energy hasn't been tested against measurement."], "structure": {"cell": {"a": 7.487, "b": 5.937, "c": 10.909}, "sites": [["Ag", "4c", 0, 0.053, 0.25], ["Ag", "16h", 0.1995, 0.3601, 0.1098], ["Ga", "4c", 0, 0.6313, 0.25], ["Al", "4a", 0, 0, 0]], "relaxed_in": "r²SCAN", "starting_structure": "a calculated one from the Alexandria database"}, "values": {"unscreened_plasma_energy_of_free_electrons_eV": 5.92, "least_unscreened_plasma_energy_over_polarisations_eV": 4.82, "polarisation_of_plasmon_and_onset": "along b", "lowest_plasmon_eV": 9.25, "interband_onset_eV": null, "reflectance_percent": {"450 nm": 64, "550 nm": 70, "633 nm": 71, "650 nm": 72}, "permittivity_at_633_nm": {"ε1": -14, "ε2": 18}, "interband_ε2": {"0.5 eV": 75, "0.75 eV": 64, "1 eV": 51, "1.25 eV": 32, "1.5 eV": 25, "2 eV": 17, "3 eV": 9.3, "5 eV": 3.5}, "plasmonic_quality_−ε1/ε2_at_633_nm": 0.82, "colour_CIELAB": {"L*": 87, "a*": -1, "b*": 4, "C*": 4}, "sunlight_absorbed_by_an_opaque_piece_percent": 26, "daylight_through_a_10_nm_film_percent": 24, "width_of_hyperbolic_range_eV": 0.0, "absorption_of_a_small_sphere_in_water_um2_per_um3": {"400 to 700 nm": 17, "700 to 1350 nm": 3.2}, "mean_interband_ε2_from_800_to_2500_nm": 48}, "ground_state": {"method": "r²SCAN", "program": "dft", "energy_above_hull_meV_per_atom": 57, "magnetic_order": "none"}, "notes_on_the_results": {"notes": ["The free electrons' plasma energy is 5.92 eV (6.3 along a, 6.5 along b and 4.8 along c). The plasmon is given for light polarised along b, where the crystal conducts best. With the transitions between bands, the lowest plasmon lies at 9.25 eV, where that polarisation's ε₁ rises through zero and ε₂, with the free electrons' part, is 1.8.", "For light polarised along b, the ε₂ of the transitions between bands is already over 1 at 0.3 eV, the lowest energy that is looked at, so no onset is given. A clear window, in which it stays under 1 just above the plasmon, is looked for only where the plasmon lies under 5 eV.", "At 633 nm, depending on the polarisation, it reflects 71% along a, 69% along b and 73% along c, a contrast of 4 points.", "The absorption of a small sphere of it in water has no strong, clear peak between 0.5 and 5 eV, but rises to 126 μm² per μm³ by 5 eV. The sphere's plasmon needs ε₁ near −3.5 and a small ε₂."]}, "run_times": {"this_property": ["r²SCAN single point with independent-particle optics (14 atoms, 288 k-points, 144-point k-mesh for the optics, 186 bands, k·p interpolation between the k-points): 4.1 min on 4 vCPUs (Intel Xeon)."]}}